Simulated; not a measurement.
{"formula": "CaAg10Zn2", "space_group": "Fmmm", "property": "plasma frequency and Fermi velocity", "method": {"name": "r²SCAN", "program": "The DFT code and BoltzTraP2 26.3.1", "known_error": "In our tests on 28 metals, its plasma frequencies missed the measured ones by 13% in the median and were mostly too high, most of all in the magnets Fe and FeSn, at 1.7 and 2.6 times the measured."}, "notes": ["BoltzTraP2 interpolated the bands from 7480 irreducible k-points. The sums over the Fermi surface are at 300 K, without spin–orbit coupling. The plasma frequency is Drude's, unscreened. All electrons are taken to have one mean free path λ, which isn't calculated. Correlations that make electrons heavier are left out."], "values": {"plasma_frequency_eV": 6.04, "rms_fermi_velocity_1e5_m_per_s": 9.24, "resistivity_times_mean_free_path_1e-16_ohm_m2": 13.0, "lowest_plasma_frequency_eV": 5.78, "highest_plasma_frequency_eV": 6.48, "resistivity_times_mean_free_path_along_best_axis_1e-16_ohm_m2": 11.5, "resistivity_times_mean_free_path_along_worst_axis_1e-16_ohm_m2": 14.1}, "structure": {"cell": {"a": 5.332, "b": 13.354, "c": 13.307}, "sites": [["Ca", "4a", 0, 0, 0], ["Ag", "8e", 0.25, 0.25, 0], ["Ag", "16m", 0, 0.1059, 0.3878], ["Ag", "16m", 0, 0.1724, 0.1784], ["Zn", "8d", 0.25, 0, 0.25]], "relaxed_in": "r²SCAN", "starting_structure": "a calculated one from the Alexandria database"}, "ground_state": {"method": "r²SCAN", "program": "dft", "energy_above_hull_meV_per_atom": 15, "magnetic_order": "none"}, "notes_on_the_results": {"notes": ["The plasma frequency is 6.48 eV along b, 5.84 along c and 5.78 along a, with a root mean square of 6.04. On their own k-mesh, these sums have 0.30 states per eV and atom at the Fermi level.", "The resistivity times λ is 11.5 × 10⁻¹⁶ Ω m² along b, 13.8 along a and 14.1 along c, with a harmonic mean of 13.0."]}, "run_times": {"this_property": ["r²SCAN single point with band energies, 25 runs (13 atoms, 180 k-points): from 10 s (bands at 69 k-points) to 42 s (bands at 709 k-points) on 16 vCPUs (AMD EPYC), summing to 13 min.", "BoltzTraP2, band interpolation and Boltzmann transport, 5 runs (13 atoms): from 7 s (6 bands, 69 irreducible k-points) to 54 s (7 bands, 2,835 irreducible k-points) on 4 vCPUs (AMD EPYC), summing to 1.7 min.", "BoltzTraP2, band interpolation and Boltzmann transport (13 atoms, 7 bands, 7,480 irreducible k-points): 4.8 min on 32 vCPUs (AMD EPYC).", "Together these used 6.1 vCPU-hours."]}}